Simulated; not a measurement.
{"formula": "CuAu2GeSe4", "space_group": "I-4", "property": "plasma frequency and Fermi velocity", "method": {"name": "r²SCAN", "program": "The DFT code and BoltzTraP2 26.3.1", "known_error": "In our tests on 28 metals, its plasma frequencies missed the measured ones by 13% in the median and were mostly too high, most of all in the magnets Fe and FeSn, at 1.7 and 2.6 times the measured."}, "notes": ["BoltzTraP2 interpolated the bands from 150 irreducible k-points. The sums over the Fermi surface are at 300 K, without spin–orbit coupling. The plasma frequency is Drude's, unscreened. All electrons are taken to have one mean free path λ, which isn't calculated. Correlations that make electrons heavier are left out."], "structure": {"cell": {"a": 5.829, "c": 11.142}, "sites": [["Cu", "2a", 0, 0, 0], ["Au", "2b", 0, 0, 0.5], ["Au", "2c", 0, 0.5, 0.25], ["Ge", "2d", 0, 0.5, 0.75], ["Se", "8g", 0.2239, 0.2486, 0.8768]], "relaxed_in": "r²SCAN", "starting_structure": "a calculated one from the Alexandria database"}, "values": {"plasma_frequency_eV": 2.63, "rms_fermi_velocity_1e5_m_per_s": 3.09, "resistivity_times_mean_free_path_1e-16_ohm_m2": 24.7, "lowest_plasma_frequency_eV": 2.47, "highest_plasma_frequency_eV": 2.71, "resistivity_times_mean_free_path_along_best_axis_1e-16_ohm_m2": 22.4, "resistivity_times_mean_free_path_along_worst_axis_1e-16_ohm_m2": 31.1}, "ground_state": {"method": "r²SCAN", "program": "dft", "energy_above_hull_meV_per_atom": 103, "magnetic_order": "none"}, "notes_on_the_results": {"notes": ["The plasma frequency is 2.71 eV in the ab plane and 2.47 along c, with a root mean square of 2.63. On their own k-mesh, these sums have 0.65 states per eV and atom at the Fermi level.", "The resistivity times λ is 22.4 × 10⁻¹⁶ Ω m² in the ab plane and 31.1 along c, with a harmonic mean of 24.7."]}, "run_times": {"this_property": ["r²SCAN single point with band energies (8 atoms, 245 k-points, bands at 67 k-points): 33 s on 4 vCPUs (AMD EPYC).", "r²SCAN single point with band energies, 2 runs (8 atoms, 245 k-points): 13 s (bands at 150 k-points) and 23 s (bands at 320 k-points) on 16 vCPUs (AMD EPYC).", "BoltzTraP2, band interpolation and Boltzmann transport, 2 runs (8 atoms, 3 bands): 3 s (67 irreducible k-points) and 3 s (150 irreducible k-points) on 4 vCPUs (AMD EPYC).", "Together these used 12 vCPU-minutes."]}}